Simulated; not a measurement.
{"formula": "Cs2Hg3I8·H2O", "space_group": "Cm", "property": "surface energy and band edges", "of": {"face": "(1 1 -2)", "terminations": ["half a plane of I, with I at 0.72 Å, H at 0.81 Å, Hg (out of HgI) at 1.44 Å and I at 1.60 Å beneath it as cut", "I (out of HgI), with I at 0.74 Å, half a plane of I at 1.44 Å and I at 1.76 Å beneath it as cut"]}, "method": {"name": "r²SCAN+rVV10 on a slab", "program": "dft"}, "notes": ["The cut isn't flat, but goes round some atoms.", "The cut breaks 8.2 Cs–I (3.93 to 4.16 Å) and 0.6 Hg–I (2.90 Å) bonds per nm², for the two new faces together.", "The slab's two sides differ, so its energy and stress are their means, and any pair of numbers is in the order of the terminations.", "The slab is bare and stoichiometric. A learned potential (PET-OMat) chose its cut.", "The values leave out spin–orbit coupling.", "The remaining notes are on the crystal's structure and ground state.", "The gap of a halide in r²SCAN+rVV10 is typically 25 to 35% too narrow, by our tests.", "With spin–orbit coupling a gap in r²SCAN+rVV10 is usually too narrow, so it needn't be nearer the real one than the gap without."], "caution": "Some of these results are doubtful; see the notes after them.", "structure": {"cell": {"a": 7.401, "b": 21.71, "c": 7.627, "beta": 107.65}, "sites": [["Cs", "4b", 0, 0.1235, 0], ["Hg", "2a", 0.2378, 0, 0.5642], ["Hg", "4b", 0.3556, 0.1955, 0.6394], ["O", "2a", 0.8173, 0, 0.8069], ["H", "2a", 0.6923, 0, 0.8232], ["H", "2a", 0.7929, 0, 0.6747], ["I", "2a", 0.3709, 0, 0.9392], ["I", "2a", 0.8806, 0, 0.3261], ["I", "4b", 0.0091, 0.3045, 1.0119], ["I", "4b", 0.4544, 0.0976, 0.444], ["I", "4b", 0.4495, 0.3103, 0.4946]], "relaxed_in": "r²SCAN+rVV10", "starting_structure": "a measured one from the Crystallography Open Database", "slab": {"atoms": 80, "thickness_A": 18.3, "surface_cell": {"a": 11.47, "b": 14.45, "gamma": 73.8}}}, "values": {"mean_surface_energy_J_per_m2": null, "ionisation_energy_eV": null, "electron_affinity_eV": null}, "ground_state": {"method": "r²SCAN+rVV10", "program": "dft", "energy_above_hull_meV_per_atom": 0, "magnetic_order": "none"}, "notes_on_the_results": {"notes": ["As cut, the slab has an electric field inside, from a polar cut or from charge that passes between its sides, and it wasn't relaxed. Another termination of this face needn't have one. Such a field tilts a slab's levels, and makes its energy depend on its thickness. So its figures are unreliable, and none is given as a value."], "on_the_method": {"known_error": "None applies, since it gives no value."}}, "run_times": {"this_property": ["The learned potential PET-OMat, first guess at the structure, which DFT may not use (16 atoms): 8 s on 4 vCPUs (AMD EPYC).", "The learned potential PET-OMat, screening and relaxations of candidate slabs, 5 runs (at most 128 atoms): from 85 s (1 face) to 6.7 min (14 faces) on 16 vCPUs, summing to 15 min.", "r²SCAN+rVV10 single point, 19 runs: from 23 s (32 atoms, 16 k-points) to 16 min (96 atoms, 20 k-points, cell with vacuum) on 16 vCPUs (Intel Xeon), summing to 74 min.", "r²SCAN+rVV10 single point, 7 runs (16 atoms): from 30 s (24 k-points) to 83 s (28 k-points) on 4 vCPUs (Intel Xeon), summing to 6.9 min.", "r²SCAN+rVV10 relaxation in a fixed cell, 2 runs (9 k-points, cell with vacuum): 28 s (16 atoms, 8 steps) and 60 s (32 atoms, 7 steps) on 16 vCPUs (Intel Xeon).", "r²SCAN+rVV10 single point with band energies (32 atoms, 9 k-points, bands at 20 k-points, cell with vacuum): 78 s on 16 vCPUs (Intel Xeon).", "r²SCAN+rVV10 single point with band energies, 2 runs (16 atoms, bands at 1 k-point): 21 s (15 k-points) and 52 s (20 k-points) on 4 vCPUs (Intel Xeon).", "HSE06 single point with band energies (16 atoms, 20 k-points, bands at 2 k-points): 46 s on 32 vCPUs (Intel Xeon).", "HSE06 single point (16 atoms, 4 k-points, cell with vacuum): 34 s on 16 vCPUs (Intel Xeon).", "Together these used 26 vCPU-hours.", "These runs were for 9 cuts of its faces together."]}}